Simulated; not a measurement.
{"formula": "C12H12GdNaO12", "space_group": "C222_1", "property": "effective masses", "method": {"name": "r²SCAN+rVV10 without spin–orbit coupling or phonons, as the bare bands' conductivity masses, averaged over each edge's carriers at 300 K", "program": "The DFT code and BoltzTraP2 26.3.1"}, "notes": ["The layers lie in the ac plane.", "A carrier's mass is the harmonic mean over directions.", "The distance to the next band is the least at one k-point, among the states within 0.1 eV of the edge.", "A density-of-states mass is that of one band with both spins which would hold as many carriers.", "Spin–orbit coupling on its heavy atoms can change the masses markedly.", "The moments are held in their order, which a real crystal may have lost at 300 K. Another order, even of nearly the same energy, can halve or double a heavy mass.", "Values are capped at 50 mₑ. A heavier mass is only rough, and the interpolation's noise can make it far too light.", "Coordinates of k are in the reciprocal axes of the conventional cell.", "The remaining notes are on the crystal's structure and ground state.", "The gap in r²SCAN+rVV10 is typically 20 to 30% too narrow, by our tests.", "r²SCAN+rVV10 can choose the wrong magnetic order, or give one to a crystal that really has none."], "caution": "Some of these results are doubtful; see the notes after them.", "structure": {"cell": {"a": 6.807, "b": 30.394, "c": 7.455}, "sites": [["Na", "4b", 0, 0.1405, 0.25], ["Gd", "4b", 0, 0.6949, 0.25], ["H", "8c", 0.1192, 0.104, 0.5963], ["H", "8c", 0.1121, 0.3488, 0.3784], ["H", "8c", 0.1083, 0.0992, 0.9116], ["H", "8c", 0.2225, 0.2899, 0.2281], ["H", "8c", 0.1858, 0.0502, 0.2387], ["H", "8c", 0.1858, 0.0316, 0.7648], ["C", "4b", 0, 0.4144, 0.25], ["C", "4b", 0, 0.4634, 0.25], ["C", "4b", 0, 0.5548, 0.25], ["C", "4b", 0, 0.6036, 0.25], ["C", "8c", 0.0915, 0.2857, 0.3114], ["C", "8c", 0.106, 0.2425, 0.4129], ["C", "8c", 0.1773, 0.4865, 0.2581], ["C", "8c", 0.1778, 0.468, 0.7434], ["O", "8c", 0.0093, 0.1009, 0.5149], ["O", "8c", 0.0403, 0.2416, 0.5693], ["O", "8c", 0.0789, 0.3202, 0.4394], ["O", "8c", 0.1596, 0.3942, 0.2816], ["O", "8c", 0.1616, 0.3755, 0.7506], ["O", "8c", 0.1795, 0.2098, 0.3331]], "relaxed_in": "r²SCAN+rVV10", "starting_structure": "a measured one from the Crystallography Open Database"}, "values": {"electron_mass_mₑ": 3.5, "electron_masses_by_direction_mₑ": {"along c": 1.8, "along a": 3.3, "along b": "over 50"}, "electron_mass_within_layers_mₑ": 2.3, "electron_density_of_states_mass_mₑ": 3.0, "effective_density_of_conduction_states_at_300_K_per_cm3": 1.3e+20, "conduction_bottom_at": "zone-boundary point k = (0, 1, 0)", "distance_to_the_next_conduction_band_of_its_spin_eV": 0.52, "distance_to_the_conduction_bottom_of_the_other_spin_eV": 0.0, "hole_mass_mₑ": 3.1, "hole_masses_by_direction_mₑ": {"along c": 1.1, "along a": "over 50", "along b": "over 50"}, "hole_mass_within_layers_mₑ": 2.1, "hole_density_of_states_mass_mₑ": 5.5, "effective_density_of_valence_states_at_300_K_per_cm3": 3.2e+20, "valence_top_at": "zone-boundary point k = (0, 1, 0)", "distance_to_the_next_valence_band_of_its_spin_eV": 0.25, "distance_to_the_valence_top_of_the_other_spin_eV": 0.0}, "ground_state": {"method": "r²SCAN+rVV10", "program": "dft", "energy_above_hull_meV_per_atom": 136, "magnetic_order": "ferromagnetic", "kind_of_order_is_decided_in_this_method": false}, "notes_on_the_results": {"notes": ["Electrons, whose edge lies at the zone-boundary point k = (0, 1, 0): 1.80 mₑ along c, 3.30 along a and 110 along b, with a harmonic mean of 3.46. Within the layers the mass runs from 1.80 mₑ along c to 3.30 along a, with a harmonic mean of 2.33. Their density-of-states mass, that of one band with both spins which would hold as many carriers as all their valleys do, is 3.05 mₑ. At the edge's own wavevector, the next band of its spin lies 0.74 eV higher. Among the states within 0.1 eV of the edge, that vertical distance falls to about 0.52 eV. The other spin's edge lies at about the same level.", "Holes, whose edge lies at the zone-boundary point k = (0, 1, 0): 1.05 mₑ along c, 93 along a and over 48000 along b, with a harmonic mean of 3.11. Within the layers the mass runs from 1.05 mₑ along c to 93 along a, with a harmonic mean of 2.07, or 2.05 with the heavier counted as 50. Their density-of-states mass, that of one band with both spins which would hold as many carriers as all their valleys do, is 5.48 mₑ. At the edge's own wavevector, the next band of its spin lies 0.30 eV lower. Among the states within 0.1 eV of the edge, that vertical distance falls to about 0.25 eV. The other spin's edge lies at about the same level.", "The remaining notes are on the crystal's structure and ground state.", "The magnetic order is undecided, since the lowest states are too close to rank with confidence."], "on_the_method": {"known_error": "We have no test on magnets or on bands as narrow as its electrons' and holes', whose masses depend strongly on the functional, and whose real carriers often hop as small polarons."}}, "run_times": {"this_property": ["r²SCAN+rVV10 single point with band energies, 7 runs (76 atoms, 48 k-points, spin-polarised): from 84 s (bands at 22 k-points) to 5.4 min (bands at 160 k-points) on 16 vCPUs (AMD EPYC), summing to 27 min.", "BoltzTraP2, band interpolation and Boltzmann transport (76 atoms, 11 bands, 248 irreducible k-points): 3 s on 4 vCPUs (AMD EPYC).", "Together these used 7.2 vCPU-hours."]}}